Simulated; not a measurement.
{"formula": "PbTiO3", "space_group": "P4mm", "property": "the gap in a hybrid whose share of exact exchange follows the crystal's screening", "method": {"name": "a dielectric-dependent hybrid, starting from the crystal as relaxed in r²SCAN", "program": "dft", "run_in": "DD-r²SCANH with spin–orbit coupling", "in_general": "DD-r²SCANH is r²SCAN with a share 1/ε∞ of exact exchange at every range. Elements beyond Ni bring spin–orbit coupling, except beside some lanthanides. Zero-point motion, narrowing wide gaps by up to 1 eV, is omitted. Allowing for both, over 39 solids (Riemelmoser et al., 2026, Nat. Commun. 17, 8323) its mean error was 0.1 eV for gaps under 4.5 eV and 0.4 above. HSE06 rivals it only below 2 eV. The DFT code gives the permittivity and the levels, and our own scripts find the band edges among them.", "caveats": ["This hybrid has no fitted number, but its authors chose r²SCAN as its base by agreement with measured band gaps, and this crystal may have been among those compared."]}, "notes": ["The DFT code calculated the crystal as relaxed in r²SCAN, with no atom moved, in the dielectric-dependent hybrid DD-r²SCANH, which here is r²SCAN with 16.8% exact exchange at every range."], "structure": {"cell": {"a": 3.842, "c": 4.486}, "sites": [["Pb", "1a", 0, 0, 0], ["Ti", "1b", 0.5, 0.5, 0.4515], ["O", "1b", 0.5, 0.5, 0.8397], ["O", "2c", 0.5, 0, 0.3486]], "relaxed_in": "r²SCAN", "starting_structure": "a measured one from the Crystallography Open Database"}, "values": {"band_gap_by_DD-r²SCANH_in_eV": 3.39, "excess_of_the_least_direct_gap_over_the_band_gap_by_DD-r²SCANH_in_eV": 0.8, "electronic_permittivity_by_r²SCAN": 5.94}, "notes_on_the_results": {"notes": ["That share is the inverse of the electronic permittivity, which by perturbation theory in r²SCAN is 5.94, the mean of the principal values 5.73, 6.04 and 6.04.", "Band gap in DD-r²SCANH, with spin–orbit coupling: 3.39 eV, indirect, from a point near k = (0.49, 0, 0) to Z. The least direct gap is 4.19 eV, at a point near k = (0.49, 0, 0). Without the coupling the band gap is 3.41 eV. Here k is in the reciprocal axes of the conventional cell."]}, "run_times": {"this_calculation": ["r²SCAN DFPT permittivity and Born charges with their ground state (5 atoms, 150 k-points, further k-points of its own for the field's response): 5 s on 4 vCPUs (AMD EPYC).", "r²SCAN-based global hybrid single point with band energies (5 atoms, 180 k-points, bands at 2 k-points): 16 s on 16 vCPUs (AMD EPYC).", "r²SCAN+SOC single point with band energies (5 atoms, 5×5×5 k-mesh, with a search for the band edges over many further k-points): 9 s on 4 vCPUs (Intel Xeon).", "r²SCAN-based global hybrid+SOC single point with band energies (5 atoms, 180 k-points, bands at 2 k-points): 93 s on 16 vCPUs (AMD EPYC).", "Together these used 30 vCPU-minutes."]}}